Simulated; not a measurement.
{"formula": "CrSbO5", "space_group": "C2/c", "property": "dielectric response", "method": {"name": "r²SCAN+U (U = 1 eV on Cr) finite displacements for the vibrations and the Born charges, by forces and Berry phases, and HSE06 perturbation theory for the electronic permittivity, at 0 K, in its magnetic order", "program": "dft", "known_error": "In our tests of this method on magnetic insulators in which HSE06 gave a value, most of them with a U, the electronic permittivity was typically 5% from the measured one (12 crystals, whose mean errors reached 10%), and the static one typically 7% (15, many measured at room temperature, whose mean errors reached 21%)."}, "notes": ["Perturbation theory here doesn't take r²SCAN with spin, so the electronic permittivity is HSE06's, on the same structure.", "The indices and the reflectance, at normal incidence, hold well below the gap and above the vibrations, and the polarisability is by Clausius and Mossotti's relation. A single permittivity is a mean over directions, and the single index and the reflectance follow from the mean electronic permittivity. The principal indices are listed lowest first, and the birefringence is their spread.", "Tensors have x along a and y in the plane of a and b, and a Born tensor is that of the atom at its site's listed position, with a row for each direction of the field. An element's sites are numbered in the structure's order.", "The listed frequencies are harmonic, at Γ and transverse, with each degenerate set given once. Stability away from Γ wasn't calculated.", "The values leave out spin–orbit coupling.", "The remaining notes are on the crystal's structure and ground state.", "r²SCAN+U can choose the wrong magnetic order, or give one to a crystal that really has none."], "caution": "Some of these results are doubtful; see the notes after them.", "structure": {"cell": {"a": 6.821, "b": 8.603, "c": 7.157, "beta": 112.81}, "sites": [["Cr", "4e", 0, 0.3328, 0.25], ["Sb", "4a", 0, 0, 0], ["O", "4e", 0, 0.9167, 0.25], ["O", "8f", 0.0971, 0.2103, 0.1213], ["O", "8f", 0.1915, 0.4429, 0.421]], "relaxed_in": "r²SCAN+U (U = 1 eV on Cr)", "starting_structure": "a calculated one from the Open Quantum Materials Database"}, "values": {"static_permittivity": 12.3, "electronic_permittivity": 4.08, "ionic_permittivity": 8.22, "refractive_index": 2.02, "principal_refractive_indices": [1.904, 2.071, 2.08], "birefringence": 0.176, "reflectance_below_the_gap": 0.114, "electronic_polarisability_Å3_per_formula_unit": 11.7, "static_permittivity_tensor": [[15.7, 0, 3.02], [0, 11.9, 0], [3.02, 0, 9.38]], "electronic_permittivity_tensor": [[3.97, 0, 0.35], [0, 4.29, 0], [0.35, 0, 3.98]], "born_charges_e": [{"site": "Cr", "mean": 4.07, "tensor": [[4.51, 0, 1.47], [0, 4.31, 0], [0.13, 0, 3.4]]}, {"site": "Sb", "mean": 5.88, "tensor": [[5.91, -1.81, -0.45], [-2.47, 5.61, 0.94], [1.43, 0.26, 6.11]]}, {"site": "O1", "mean": -2.02, "tensor": [[-1.72, 0, 0.76], [0, -1.54, 0], [0.34, 0, -2.8]]}, {"site": "O2", "mean": -1.76, "tensor": [[-1.53, 0.85, 0.51], [0.99, -2.25, -1.19], [0.36, -0.98, -1.51]]}, {"site": "O3", "mean": -2.2, "tensor": [[-2.82, -1.35, -1.4], [-1.35, -1.94, -1.3], [-1.31, -0.84, -1.85]]}], "infrared_active_frequencies_cm-1": [97, 115, 186, 194, 228, 238, 240, 251, 293, 298, 342, 427, 435, 461, 470, 490, 745, 789, 804, 851, 874], "permittivity_that_each_adds": [1.04, 0.44, 0.51, 0.86, 0.02, 0.29, 1.11, 1.06, 0.17, 0.73, 0.04, 0.15, 0.1, 0.13, 0.1, 0.0, 0.51, 0.27, 0.47, 0.21, 0.0], "other_optical_frequencies_cm-1": [68, 138, 149, 197, 259, 288, 320, 334, 390, 419, 425, 457, 464, 697, 708, 766, 871, 926], "highest_polar_longitudinal_frequency_cm-1": 973}, "ground_state": {"method": "r²SCAN+U", "program": "dft", "energy_above_hull_meV_per_atom": 120, "magnetic_order": "antiferromagnetic"}, "notes_on_the_results": {"notes": ["Of the 8.22 that the ions add to the mean permittivity, 1.11 comes from the vibration at 240 cm⁻¹ (kinetic energy 51% Sb and 49% O), 1.06 from that at 251 cm⁻¹ (47% O, 34% Sb and 19% Cr) and 1.04 from that at 97 cm⁻¹ (63% Sb and 28% O). The polar vibrations' mean frequency, weighted by what each adds and taken over inverse squares, is 186 cm⁻¹.", "The lowest optical vibration's kinetic energy is 76% O and 24% Cr, and the highest one's 80% O and 20% Cr.", "Where the gap without exact exchange is narrow or closed, as it is here, HSE06's electronic permittivity can be far off.", "The structure's symmetry forbids piezoelectricity.", "For comparison, the crystal was relaxed again and calculated wholly in PBEsol, with a U of 2.8 eV on Cr. Its volume there is 0.9% larger. Its gap on the k-mesh is then 0.75 eV. That gives a mean electronic permittivity of 5.49 and a static one of 14.3, with the lowest vibration at 68 cm⁻¹. That relaxation, and any run in PBEsol with phonons or Berry phases, count in this record's times, but not in its values.", "The remaining notes are on the crystal's structure and ground state.", "In our tests on oxides of tetravalent or pentavalent Cr, so narrow a gap in r²SCAN with a U was typically a quarter of HSE06's. So it may be several times too narrow, though the only one that we could set against measurement was too wide."]}, "run_times": {"this_property": ["r²SCAN+U finite-difference Γ-point phonons with their ground state (28 atoms, 60 k-points, spin-polarised): 14 min on 16 vCPUs (AMD EPYC).", "r²SCAN+U single point with Berry-phase polarisation, 22 runs (28 atoms, 180 k-points, spin-polarised): 28 s to 2.1 min each on 16 vCPUs (AMD EPYC), summing to 41 min.", "HSE06 single point (28 atoms, 24 k-points, spin-polarised): 10 min on 16 vCPUs (AMD EPYC).", "HSE06 DFPT permittivity and Born charges with their ground state (28 atoms, 24 k-points, further k-points of its own for the field's response, spin-polarised): 10 min on 32 vCPUs (AMD EPYC).", "PBEsol+U single point, 2 runs (28 atoms, 24 k-points, spin-polarised): 19 to 27 s each on 4 vCPUs (AMD EPYC).", "PBEsol+U single point, 2 runs (28 atoms, spin-polarised): 18 s (120 k-points) and 33 s (128 k-points) on 16 vCPUs.", "PBEsol+U search for the lowest filling of the orbitals (28 atoms, 8 k-points, spin-polarised, light settings): 2.3 min on 4 vCPUs (AMD EPYC).", "PBEsol+U relaxation (28 atoms, 48 k-points, spin-polarised, 6 steps): 20 s on 16 vCPUs (AMD EPYC).", "PBEsol+U single point with band energies, 2 runs (28 atoms, 120 k-points, spin-polarised): 38 s (bands at 40 k-points) and 42 s (bands at 127 k-points) on 16 vCPUs (AMD EPYC).", "PBEsol+U DFPT Γ-point phonons, permittivity and Born charges with their ground state (28 atoms, 60 k-points, further k-points of its own for the field's response, spin-polarised): 6.8 min on 16 vCPUs (AMD EPYC).", "Together these used 26 vCPU-hours."]}}